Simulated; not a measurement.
{"formula": "YCo2Sb2", "space_group": "I4/mmm", "property": "electric field gradients and quadrupole couplings", "method": {"name": "r²SCAN", "program": "dft", "known_error": "In our tests on 74 crystals, none a known magnet or with a U, 83 quadrupole couplings lay typically 10% from the measured ones, but small ones can be far off, and in four salts with nearly degenerate d orbitals Fe's Mössbauer splittings were mostly 1.6 to 3 times too large."}, "notes": ["The gradients are for atoms at rest. Vzz is the tensor's principal value of largest size. A coupling is the size of eQVzz/h, for the isotope's tabulated quadrupole moment Q (Stone, IAEA, INDC(NDS)-0833, 2021).", "Spin–orbit coupling is left out, which can move the gradients at and beside Sb. In our tests it moved some heavy elements' by next to nothing, and Bi's in Bi₂Se₃ by over half.", "The gradients are those of the magnetic state, whose order, uneven filling of the orbitals or slight distortion can give a site a gradient or an asymmetry that the structure's symmetry forbids. Where it makes a site's atoms differ, the largest is given. An NQR line leaves out the hyperfine field of that order, which would split it.", "The remaining notes are on the crystal's structure and ground state.", "r²SCAN puts the magnetic metals Cr, Fe and Co too low in energy beside many of their compounds, so one that has been made can seem unstable, most of all where that element is among its competing phases.", "r²SCAN can give a metal moments that are too large, or that the real one lacks, and can choose the wrong order."], "caution": "Some of these results are doubtful; see the notes after them.", "structure": {"cell": {"a": 4.254, "c": 10.653}, "sites": [["Y", "2a", 0, 0, 0], ["Co", "4d", 0, 0.5, 0.25], ["Sb", "4e", 0, 0, 0.366]], "relaxed_in": "r²SCAN", "starting_structure": "a guess, made by putting other elements into a known structure and scaling its cell"}, "values": {"sites": {"Y": {"Vzz_1e21_V_per_m2": -1.67, "asymmetry": 0.0}, "Co": {"Vzz_1e21_V_per_m2": -3.26, "asymmetry": 0.0, "isotope": "59Co", "quadrupole_coupling_size_MHz": 33.2, "highest_NQR_line_MHz": 7.1}, "Sb": {"Vzz_1e21_V_per_m2": 18.3, "asymmetry": 0.0, "Vzz_axis": "along c", "isotope": "121Sb", "quadrupole_coupling_size_MHz": 240, "highest_NQR_line_MHz": 72.1}}}, "ground_state": {"method": "r²SCAN", "program": "dft", "energy_above_hull_meV_per_atom": 239, "magnetic_order": "ferromagnetic", "kind_of_order_is_decided_in_this_method": false}, "notes_on_the_results": {"notes": ["By Löwdin's projections, Sb's p orbital along the axis of Vzz holds 1.10 electrons, and the two across it 1.30 each on average. These counts move charge from anions to cations, so they compare only between sites with like neighbours, and to about 0.03 electron. In our tests such counts followed large changes of a gradient, but not always those of about 10%.", "At Y and Co, a coarser mesh of k-points may change the gradient by up to a quarter, or by 0.04 × 10²¹ V/m² where it is small.", "The remaining notes are on the crystal's structure and ground state.", "The magnetic order is undecided, since the lowest states are too close to rank with confidence."]}, "run_times": {"this_property": ["r²SCAN single point with electric field gradients (5 atoms, 4,000 k-points, spin-polarised): 38 s on 16 vCPUs (AMD EPYC).", "r²SCAN single point with electric field gradients (5 atoms, 1,944 k-points, spin-polarised): 54 s on 4 vCPUs (AMD EPYC).", "r²SCAN single point (5 atoms, 864 k-points, spin-polarised): 29 s on 4 vCPUs (AMD EPYC).", "Together these used 16 vCPU-minutes."]}}